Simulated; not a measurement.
{"series": "Core levels after adsorption of HfBr4 on the metals, nitrides and oxides that meet in selective deposition", "what_changes": "the surface", "about": "These values are gathered from the members' own records, and the series may have further members that aren't given here. A pair of members is compared in the methods that have both. The methods disagree on it if two put it in opposite orders, each by more than any stated margin, and it's otherwise too close to tell if one is within that margin. Signs are counted likewise. A percentage is null where the mean size is within the margin. Agreement between methods doesn't show that they're right.", "quantities": [{"quantity": "Hf 4f7/2 binding energy from the Fermi level, in eV", "methods_and_checks": ["Plane-wave PAW DFT in VASP 6.6.1, as the difference of total energies with and without a core hole, corrected on a surface for the hole's periodic images. Each functional takes the same structure, which r²SCAN+rVV10 in our DFT code relaxed, mostly from a learned potential's proposal. Each element's binding energies are tied to one measured line, so the functionals' agreement on their size shows little, and it's their changes between members that test them. The runs have a frozen core, and on our test molecules r²SCAN's 2p shifts of Al, Si, P and S were on average 6 to 7% larger than all-electron PySCF's, by up to 0.6 eV, and some metals' were off by as large a share or more. A small shift whose initial- and final-state parts nearly cancel can be off by a larger one. A member with unlike atoms of an element gives the sort that its note names. Unless the quantity names an element, that atom can be of another element from one member to the next, as the one that binds comes first. Outside metals each face has its own zero, its vacuum level, so a change of binding energy between faces includes that of their potentials, and spectra wouldn't show it as it stands. Members can differ in their site and coverage, and their own records have the known errors."], "members": [{"member": "bare Cu(111)", "note": "4f7/2 of Hf in HfBr4, bonded to 4 Br, and to 3 Cu of the surface; its sort is unchecked against measurements", "r²SCAN": 15.93, "RPBE": 15.78, "PBEsol": 15.72}, {"member": "bare Co(0001)", "note": "4f7/2 of Hf in HfBr4, bonded to 4 Br, and to 3 Co of the surface; its own record has a doubt; its sort is unchecked against measurements", "r²SCAN": 15.63, "RPBE": 15.49, "PBEsol": 15.42}, {"member": "bare Ru(0001)", "note": "4f7/2 of Hf in HfBr4, bonded to 4 Br, and to 4 Ru of the surface; its sort is unchecked against measurements", "r²SCAN": 15.31, "RPBE": 15.19, "PBEsol": 15.13}, {"member": "Ru(0001), with a quarter layer of O in hcp hollows (2×2)", "note": "4f7/2 of Hf in HfBr4, bonded to 4 Br, and to O and 2 Ru of the surface; its own record has a doubt; its sort is unchecked against measurements", "r²SCAN": 15.81, "RPBE": 15.61, "PBEsol": 15.52}, {"member": "bare Mo(110)", "note": "4f7/2 of Hf in HfBr4, bonded to 4 Br, and to 4 Mo of the surface; its own record has a doubt; its sort is unchecked against measurements", "r²SCAN": 15.21, "RPBE": 15.13, "PBEsol": 15.1}, {"member": "Mo(110), with half a layer of O in threefold hollows (2×1)", "note": "4f7/2 of Hf in HfBr4, bonded to 4 Br, and to 2 O of the surface; its own record has a doubt; its sort is unchecked against measurements", "r²SCAN": 16.34, "RPBE": 16.14, "PBEsol": 16.05}, {"member": "bare W(110)", "note": "4f7/2 of Hf in HfBr4, bonded to 4 Br, and to W of the surface; its sort is unchecked against measurements", "r²SCAN": 15.33, "RPBE": 15.22, "PBEsol": 15.18}, {"member": "bare TiN(100)", "note": "4f7/2 of Hf in HfBr4, bonded to 4 Br, and to N of the surface; its sort is unchecked against measurements", "r²SCAN": 15.95, "RPBE": 15.75, "PBEsol": 15.68}, {"member": "TiN(111), with a full layer of O in the places of the next N, and H on one O in three", "note": "4f7/2 of Hf in HfBr4, bonded to 4 Br, and to O of the surface; its sort is unchecked against measurements", "r²SCAN": 16.84, "RPBE": 16.58, "PBEsol": 16.47}], "agreement": {"margin": 0.1, "all methods": {"on_each_member's_sign": {"agree": 9, "disagree": 0}, "on_each_pair's_order": {"agree": 31, "disagree": 0, "too_close_to_tell": 5}}, "RPBE against r²SCAN": {"on_each_member's_sign": {"agree": 9, "disagree": 0}, "on_each_pair's_order": {"agree": 32, "disagree": 0, "too_close_to_tell": 4}, "mean_difference": -0.162, "mean_absolute_difference_as_percent_of_the_mean_size": 1.0, "mean_absolute_difference_in_changes_between_members_as_percent_of_their_mean_size": 10.9}, "PBEsol against r²SCAN": {"on_each_member's_sign": {"agree": 9, "disagree": 0}, "on_each_pair's_order": {"agree": 31, "disagree": 0, "too_close_to_tell": 5}, "mean_difference": -0.231, "mean_absolute_difference_as_percent_of_the_mean_size": 1.5, "mean_absolute_difference_in_changes_between_members_as_percent_of_their_mean_size": 15.6}}}, {"quantity": "shift from free HfBr4's Hf bonded to 4 Br, in eV", "methods_and_checks": ["Plane-wave PAW DFT in VASP 6.6.1, as the difference of total energies with and without a core hole, corrected on a surface for the hole's periodic images. Each functional takes the same structure, which r²SCAN+rVV10 in our DFT code relaxed, mostly from a learned potential's proposal. Each element's binding energies are tied to one measured line, so the functionals' agreement on their size shows little, and it's their changes between members that test them. The runs have a frozen core, and on our test molecules r²SCAN's 2p shifts of Al, Si, P and S were on average 6 to 7% larger than all-electron PySCF's, by up to 0.6 eV, and some metals' were off by as large a share or more. A small shift whose initial- and final-state parts nearly cancel can be off by a larger one. A member with unlike atoms of an element gives the sort that its note names. Unless the quantity names an element, that atom can be of another element from one member to the next, as the one that binds comes first. Outside metals each face has its own zero, its vacuum level, so a change of binding energy between faces includes that of their potentials, and spectra wouldn't show it as it stands. Members can differ in their site and coverage, and their own records have the known errors."], "members": [{"member": "bare Cu(111)", "note": "4f7/2 of Hf in HfBr4, bonded to 4 Br, and to 3 Cu of the surface; counted from free HfBr4's Hf bonded to 4 Br; its sort is unchecked against measurements", "r²SCAN": -3.1, "RPBE": -3.09, "PBEsol": -2.86}, {"member": "bare Co(0001)", "note": "4f7/2 of Hf in HfBr4, bonded to 4 Br, and to 3 Co of the surface; counted from free HfBr4's Hf bonded to 4 Br; its own record has a doubt; its sort is unchecked against measurements", "r²SCAN": -3.23, "RPBE": -3.21, "PBEsol": -2.97}, {"member": "bare Ru(0001)", "note": "4f7/2 of Hf in HfBr4, bonded to 4 Br, and to 4 Ru of the surface; counted from free HfBr4's Hf bonded to 4 Br; its sort is unchecked against measurements", "r²SCAN": -3.53, "RPBE": -3.42, "PBEsol": -3.19}, {"member": "Ru(0001), with a quarter layer of O in hcp hollows (2×2)", "note": "4f7/2 of Hf in HfBr4, bonded to 4 Br, and to O and 2 Ru of the surface; counted from free HfBr4's Hf bonded to 4 Br; its own record has a doubt; its sort is unchecked against measurements", "r²SCAN": -2.86, "RPBE": -2.84, "PBEsol": -2.67}, {"member": "bare Mo(110)", "note": "4f7/2 of Hf in HfBr4, bonded to 4 Br, and to 4 Mo of the surface; counted from free HfBr4's Hf bonded to 4 Br; its own record has a doubt; its sort is unchecked against measurements", "r²SCAN": -4.04, "RPBE": -3.9, "PBEsol": -3.65}, {"member": "Mo(110), with half a layer of O in threefold hollows (2×1)", "note": "4f7/2 of Hf in HfBr4, bonded to 4 Br, and to 2 O of the surface; counted from free HfBr4's Hf bonded to 4 Br; its own record has a doubt; its sort is unchecked against measurements", "r²SCAN": -2.45, "RPBE": -2.43, "PBEsol": -2.29}, {"member": "bare W(110)", "note": "4f7/2 of Hf in HfBr4, bonded to 4 Br, and to W of the surface; counted from free HfBr4's Hf bonded to 4 Br; its sort is unchecked against measurements", "r²SCAN": -3.63, "RPBE": -3.57, "PBEsol": -3.4}, {"member": "bare TiN(100)", "note": "4f7/2 of Hf in HfBr4, bonded to 4 Br, and to N of the surface; counted from free HfBr4's Hf bonded to 4 Br; its sort is unchecked against measurements", "r²SCAN": -5.22, "RPBE": -5.1, "PBEsol": -4.91}, {"member": "TiN(111), with a full layer of O in the places of the next N, and H on one O in three", "note": "4f7/2 of Hf in HfBr4, bonded to 4 Br, and to O of the surface; counted from free HfBr4's Hf bonded to 4 Br; its sort is unchecked against measurements", "r²SCAN": -3.56, "RPBE": -3.55, "PBEsol": -3.46}, {"member": "β-Si₃N₄(0001) with 6.0 NH₂ and 6.0 NH per nm²", "note": "4f7/2 of Hf in HfBr4, bonded to 4 Br, and to N of the surface; counted from free HfBr4's Hf bonded to 4 Br; its own record has a doubt; its sort is unchecked against measurements. Its energy was slow to settle, probably as electrons drifted into a level that the hole pulls down, so every functional's value may include some or all of that transfer.", "r²SCAN": -2.56, "HSE06": -2.5, "PBEsol": -2.59}, {"member": "hydroxylated α-Al₂O₃(0001), with 15.3 bridging OH per nm²", "note": "4f7/2 of Hf in HfBr4, bonded to 4 Br, and to 3 O of the surface; counted from free HfBr4's Hf bonded to 4 Br; its sort is unchecked against measurements", "r²SCAN": -2.56, "HSE06": -2.56, "PBEsol": -2.58}, {"member": "hydroxylated monoclinic HfO₂(-111), with 2.3 terminal OH and 2.3 bridging OH per nm²", "note": "4f7/2 of Hf in HfBr4, bonded to 4 Br, and to 2 O of the surface; counted from free HfBr4's Hf bonded to 4 Br; its sort is unchecked against measurements", "r²SCAN": -1.78, "HSE06": -1.75, "PBEsol": -1.8}, {"member": "amorphous SiO₂ with 4.1 OH per nm²", "note": "4f7/2 of Hf in HfBr4, bonded to 4 Br, and to 2 O of the surface; counted from free HfBr4's Hf bonded to 4 Br; its sort is unchecked against measurements", "r²SCAN": -0.98, "HSE06": -0.96, "PBEsol": -1.05}, {"member": "α-cristobalite SiO₂(101) with 4.9 single silanols per nm²", "note": "4f7/2 of Hf in HfBr4, bonded to 4 Br, and to 2 O of the surface; counted from free HfBr4's Hf bonded to 4 Br; its sort is unchecked against measurements", "r²SCAN": -0.76, "HSE06": -0.73, "PBEsol": -0.82}, {"member": "amorphous SiO₂ with 4.1 Si–CH₃ per nm²", "note": "4f7/2 of Hf in HfBr4, bonded to 4 Br, and to 2 O of the surface; counted from free HfBr4's Hf bonded to 4 Br; its sort is unchecked against measurements", "r²SCAN": -1.82, "HSE06": -1.81, "PBEsol": -1.88}, {"member": "α-cristobalite SiO₂(101) with 2.4 OSiMe₃ and 2.4 OH per nm²", "note": "4f7/2 of Hf in HfBr4, bonded to 4 Br, and to O of the surface; counted from free HfBr4's Hf bonded to 4 Br; its sort is unchecked against measurements", "r²SCAN": -1.42, "HSE06": -1.4, "PBEsol": -1.49}], "agreement": {"margin": 0.1, "all methods": {"on_each_member's_sign": {"agree": 16, "disagree": 0}, "on_each_pair's_order": {"agree": 113, "disagree": 0, "too_close_to_tell": 7}}, "PBEsol against r²SCAN": {"on_each_member's_sign": {"agree": 16, "disagree": 0}, "on_each_pair's_order": {"agree": 113, "disagree": 0, "too_close_to_tell": 7}, "mean_difference": 0.118, "mean_absolute_difference_as_percent_of_the_mean_size": 5.9, "mean_absolute_difference_in_changes_between_members_as_percent_of_their_mean_size": 14.0}, "RPBE against r²SCAN": {"on_each_member's_sign": {"agree": 9, "disagree": 0}, "on_each_pair's_order": {"agree": 33, "disagree": 0, "too_close_to_tell": 3}, "mean_difference": 0.0567, "mean_absolute_difference_as_percent_of_the_mean_size": 1.6, "mean_absolute_difference_in_changes_between_members_as_percent_of_their_mean_size": 6.7}, "HSE06 against r²SCAN": {"on_each_member's_sign": {"agree": 7, "disagree": 0}, "on_each_pair's_order": {"agree": 19, "disagree": 0, "too_close_to_tell": 2}, "mean_difference": 0.0243, "mean_absolute_difference_as_percent_of_the_mean_size": 1.4, "mean_absolute_difference_in_changes_between_members_as_percent_of_their_mean_size": 2.6}}}, {"quantity": "Br 3d5/2 binding energy from the Fermi level, in eV", "methods_and_checks": ["Plane-wave PAW DFT in VASP 6.6.1, as the difference of total energies with and without a core hole, corrected on a surface for the hole's periodic images. Each functional takes the same structure, which r²SCAN+rVV10 in our DFT code relaxed, mostly from a learned potential's proposal. Each element's binding energies are tied to one measured line, so the functionals' agreement on their size shows little, and it's their changes between members that test them. The runs have a frozen core, and on our test molecules r²SCAN's 2p shifts of Al, Si, P and S were on average 6 to 7% larger than all-electron PySCF's, by up to 0.6 eV, and some metals' were off by as large a share or more. A small shift whose initial- and final-state parts nearly cancel can be off by a larger one. A member with unlike atoms of an element gives the sort that its note names. Unless the quantity names an element, that atom can be of another element from one member to the next, as the one that binds comes first. Outside metals each face has its own zero, its vacuum level, so a change of binding energy between faces includes that of their potentials, and spectra wouldn't show it as it stands. Members can differ in their site and coverage, and their own records have the known errors."], "members": [{"member": "bare Cu(111)", "note": "3d5/2 of Br in HfBr4, bonded to Hf, and to 2 Cu of the surface; its sort is unchecked against measurements", "r²SCAN": 69.03, "RPBE": 69.09, "PBEsol": 69.05}, {"member": "bare Co(0001)", "note": "3d5/2 of Br in HfBr4, bonded to Hf, and to 3 Co of the surface; its sort is unchecked against measurements", "r²SCAN": 69.42, "RPBE": 69.45, "PBEsol": 69.41}, {"member": "bare Ru(0001)", "note": "3d5/2 of Br in HfBr4, bonded to Hf, and to 3 Ru of the surface; its sort is unchecked against measurements", "r²SCAN": 69.7, "RPBE": 69.75, "PBEsol": 69.74}, {"member": "Ru(0001), with a quarter layer of O in hcp hollows (2×2)", "note": "3d5/2 of Br in HfBr4, bonded to Hf, and to 3 Ru of the surface; its own record has a doubt; its sort is unchecked against measurements", "r²SCAN": 69.36, "RPBE": 69.43, "PBEsol": 69.44}, {"member": "bare Mo(110)", "note": "3d5/2 of Br in HfBr4, bonded to Hf, and to 3 Mo of the surface; its own record has a doubt; its sort is unchecked against measurements", "r²SCAN": 69.96, "RPBE": 69.98, "PBEsol": 69.97}, {"member": "Mo(110), with half a layer of O in threefold hollows (2×1)", "note": "3d5/2 of Br in HfBr4, bonded to Hf, and to 2 Mo of the surface; its own record has a doubt; its sort is unchecked against measurements", "r²SCAN": 68.95, "RPBE": 69.03, "PBEsol": 69.03}, {"member": "bare W(110)", "note": "3d5/2 of Br in HfBr4, bonded to Hf, and to 2 W of the surface; its sort is unchecked against measurements", "r²SCAN": 69.76, "RPBE": 69.82, "PBEsol": 69.8}, {"member": "bare TiN(100)", "note": "3d5/2 of Br in HfBr4, bonded to Hf, and to Ti of the surface; its sort is unchecked against measurements", "r²SCAN": 69.93, "RPBE": 69.91, "PBEsol": 69.84}, {"member": "TiN(111), with a full layer of O in the places of the next N, and H on one O in three", "note": "3d5/2 of Br in HfBr4, bonded to Hf; its sort is unchecked against measurements", "r²SCAN": 68.97, "RPBE": 69.01, "PBEsol": 68.99}], "agreement": {"margin": 0.1, "all methods": {"on_each_member's_sign": {"agree": 9, "disagree": 0}, "on_each_pair's_order": {"agree": 28, "disagree": 0, "too_close_to_tell": 8}}, "RPBE against r²SCAN": {"on_each_member's_sign": {"agree": 9, "disagree": 0}, "on_each_pair's_order": {"agree": 29, "disagree": 0, "too_close_to_tell": 7}, "mean_difference": 0.0433, "mean_absolute_difference_as_percent_of_the_mean_size": 0.1, "mean_absolute_difference_in_changes_between_members_as_percent_of_their_mean_size": 7.2}, "PBEsol against r²SCAN": {"on_each_member's_sign": {"agree": 9, "disagree": 0}, "on_each_pair's_order": {"agree": 28, "disagree": 0, "too_close_to_tell": 8}, "mean_difference": 0.0211, "mean_absolute_difference_as_percent_of_the_mean_size": 0.1, "mean_absolute_difference_in_changes_between_members_as_percent_of_their_mean_size": 11.8}}}, {"quantity": "shift from free HfBr4's Br bonded to Hf, in eV", "methods_and_checks": ["Plane-wave PAW DFT in VASP 6.6.1, as the difference of total energies with and without a core hole, corrected on a surface for the hole's periodic images. Each functional takes the same structure, which r²SCAN+rVV10 in our DFT code relaxed, mostly from a learned potential's proposal. Each element's binding energies are tied to one measured line, so the functionals' agreement on their size shows little, and it's their changes between members that test them. The runs have a frozen core, and on our test molecules r²SCAN's 2p shifts of Al, Si, P and S were on average 6 to 7% larger than all-electron PySCF's, by up to 0.6 eV, and some metals' were off by as large a share or more. A small shift whose initial- and final-state parts nearly cancel can be off by a larger one. A member with unlike atoms of an element gives the sort that its note names. Unless the quantity names an element, that atom can be of another element from one member to the next, as the one that binds comes first. Outside metals each face has its own zero, its vacuum level, so a change of binding energy between faces includes that of their potentials, and spectra wouldn't show it as it stands. Members can differ in their site and coverage, and their own records have the known errors."], "members": [{"member": "bare Cu(111)", "note": "3d5/2 of Br in HfBr4, bonded to Hf, and to 2 Cu of the surface; counted from free HfBr4's Br bonded to Hf; its sort is unchecked against measurements", "r²SCAN": -2.3, "RPBE": -2.39, "PBEsol": -2.21}, {"member": "bare Co(0001)", "note": "3d5/2 of Br in HfBr4, bonded to Hf, and to 3 Co of the surface; counted from free HfBr4's Br bonded to Hf; its sort is unchecked against measurements", "r²SCAN": -1.74, "RPBE": -1.85, "PBEsol": -1.67}, {"member": "bare Ru(0001)", "note": "3d5/2 of Br in HfBr4, bonded to Hf, and to 3 Ru of the surface; counted from free HfBr4's Br bonded to Hf; its sort is unchecked against measurements", "r²SCAN": -1.43, "RPBE": -1.47, "PBEsol": -1.27}, {"member": "Ru(0001), with a quarter layer of O in hcp hollows (2×2)", "note": "3d5/2 of Br in HfBr4, bonded to Hf, and to 3 Ru of the surface; counted from free HfBr4's Br bonded to Hf; its own record has a doubt; its sort is unchecked against measurements", "r²SCAN": -1.61, "RPBE": -1.64, "PBEsol": -1.44}, {"member": "bare Mo(110)", "note": "3d5/2 of Br in HfBr4, bonded to Hf, and to 3 Mo of the surface; counted from free HfBr4's Br bonded to Hf; its own record has a doubt; its sort is unchecked against measurements", "r²SCAN": -1.59, "RPBE": -1.66, "PBEsol": -1.47}, {"member": "Mo(110), with half a layer of O in threefold hollows (2×1)", "note": "3d5/2 of Br in HfBr4, bonded to Hf, and to 2 Mo of the surface; counted from free HfBr4's Br bonded to Hf; its own record has a doubt; its sort is unchecked against measurements", "r²SCAN": -2.13, "RPBE": -2.16, "PBEsol": -2.0}, {"member": "bare W(110)", "note": "3d5/2 of Br in HfBr4, bonded to Hf, and to 2 W of the surface; counted from free HfBr4's Br bonded to Hf; its sort is unchecked against measurements", "r²SCAN": -1.51, "RPBE": -1.59, "PBEsol": -1.47}, {"member": "bare TiN(100)", "note": "3d5/2 of Br in HfBr4, bonded to Hf, and to Ti of the surface; counted from free HfBr4's Br bonded to Hf; its sort is unchecked against measurements", "r²SCAN": -3.54, "RPBE": -3.56, "PBEsol": -3.43}, {"member": "TiN(111), with a full layer of O in the places of the next N, and H on one O in three", "note": "3d5/2 of Br in HfBr4, bonded to Hf; counted from free HfBr4's Br bonded to Hf; its sort is unchecked against measurements", "r²SCAN": -3.73, "RPBE": -3.73, "PBEsol": -3.63}, {"member": "β-Si₃N₄(0001) with 6.0 NH₂ and 6.0 NH per nm²", "note": "3d5/2 of Br in HfBr4, bonded to Hf; counted from free HfBr4's Br bonded to Hf; its own record has a doubt; its sort is unchecked against measurements", "r²SCAN": -3.1, "HSE06": -3.11, "PBEsol": -3.06}, {"member": "hydroxylated α-Al₂O₃(0001), with 15.3 bridging OH per nm²", "note": "3d5/2 of Br in HfBr4, bonded to Hf; counted from free HfBr4's Br bonded to Hf; its sort is unchecked against measurements", "r²SCAN": -3.79, "HSE06": -3.83, "PBEsol": -3.69}, {"member": "hydroxylated monoclinic HfO₂(-111), with 2.3 terminal OH and 2.3 bridging OH per nm²", "note": "3d5/2 of Br in HfBr4, bonded to Hf, and to Hf of the surface; counted from free HfBr4's Br bonded to Hf; its sort is unchecked against measurements", "r²SCAN": -2.26, "HSE06": -2.25, "PBEsol": -2.21}, {"member": "amorphous SiO₂ with 4.1 OH per nm²", "note": "3d5/2 of Br in HfBr4, bonded to Hf; counted from free HfBr4's Br bonded to Hf; its sort is unchecked against measurements", "r²SCAN": -1.73, "HSE06": -1.74, "PBEsol": -1.73}, {"member": "α-cristobalite SiO₂(101) with 4.9 single silanols per nm²", "note": "3d5/2 of Br in HfBr4, bonded to Hf; counted from free HfBr4's Br bonded to Hf; its sort is unchecked against measurements", "r²SCAN": -1.67, "HSE06": -1.68, "PBEsol": -1.65}, {"member": "amorphous SiO₂ with 4.1 Si–CH₃ per nm²", "note": "3d5/2 of Br in HfBr4, bonded to Hf; counted from free HfBr4's Br bonded to Hf; its sort is unchecked against measurements", "r²SCAN": -2.75, "HSE06": -2.76, "PBEsol": -2.74}, {"member": "α-cristobalite SiO₂(101) with 2.4 OSiMe₃ and 2.4 OH per nm²", "note": "3d5/2 of Br in HfBr4, bonded to Hf; counted from free HfBr4's Br bonded to Hf; its sort is unchecked against measurements", "r²SCAN": -1.87, "HSE06": -1.88, "PBEsol": -1.88}], "agreement": {"margin": 0.1, "all methods": {"on_each_member's_sign": {"agree": 16, "disagree": 0}, "on_each_pair's_order": {"agree": 109, "disagree": 0, "too_close_to_tell": 11}}, "PBEsol against r²SCAN": {"on_each_member's_sign": {"agree": 16, "disagree": 0}, "on_each_pair's_order": {"agree": 109, "disagree": 0, "too_close_to_tell": 11}, "mean_difference": 0.075, "mean_absolute_difference_as_percent_of_the_mean_size": 3.3, "mean_absolute_difference_in_changes_between_members_as_percent_of_their_mean_size": 7.1}, "RPBE against r²SCAN": {"on_each_member's_sign": {"agree": 9, "disagree": 0}, "on_each_pair's_order": {"agree": 32, "disagree": 0, "too_close_to_tell": 4}, "mean_difference": -0.0522, "mean_absolute_difference_as_percent_of_the_mean_size": 2.4, "mean_absolute_difference_in_changes_between_members_as_percent_of_their_mean_size": 4.6}, "HSE06 against r²SCAN": {"on_each_member's_sign": {"agree": 7, "disagree": 0}, "on_each_pair's_order": {"agree": 20, "disagree": 0, "too_close_to_tell": 1}, "mean_difference": -0.0114, "mean_absolute_difference_as_percent_of_the_mean_size": 0.6, "mean_absolute_difference_in_changes_between_members_as_percent_of_their_mean_size": 1.5}}}, {"quantity": "shift from the substrate's own line, of a surface atom that the species has changed, in eV", "methods_and_checks": ["Plane-wave PAW DFT in VASP 6.6.1, as the difference of total energies with and without a core hole, corrected on a surface for the hole's periodic images. Each functional takes the same structure, which r²SCAN+rVV10 in our DFT code relaxed, mostly from a learned potential's proposal. Each element's binding energies are tied to one measured line, so the functionals' agreement on their size shows little, and it's their changes between members that test them. The runs have a frozen core, and on our test molecules r²SCAN's 2p shifts of Al, Si, P and S were on average 6 to 7% larger than all-electron PySCF's, by up to 0.6 eV, and some metals' were off by as large a share or more. A small shift whose initial- and final-state parts nearly cancel can be off by a larger one. A member with unlike atoms of an element gives the sort that its note names. Unless the quantity names an element, that atom can be of another element from one member to the next, as the one that binds comes first. Outside metals each face has its own zero, its vacuum level, so a change of binding energy between faces includes that of their potentials, and spectra wouldn't show it as it stands. Members can differ in their site and coverage, and their own records have the known errors."], "members": [{"member": "bare Cu(111)", "note": "2p3/2 of surface Cu bonded to 9 Cu, and to Hf of the species; its sort is unchecked against measurements", "r²SCAN": 0.57, "RPBE": 0.54, "PBEsol": 0.53}, {"member": "bare Co(0001)", "note": "2p3/2 of surface Co bonded to 9 Co, and to Hf of the species; its own record has a doubt; its sort is unchecked against measurements", "r²SCAN": 0.13, "RPBE": 0.11, "PBEsol": 0.08}, {"member": "bare Ru(0001)", "note": "3d5/2 of surface Ru bonded to 9 Ru, and to Hf and Br of the species; its sort is unchecked against measurements", "r²SCAN": -0.32, "RPBE": -0.31, "PBEsol": -0.3}, {"member": "Ru(0001), with a quarter layer of O in hcp hollows (2×2)", "note": "3d5/2 of surface Ru bonded to 9 Ru, and to Br and Hf of the species; its own record has a doubt; its sort is unchecked against measurements", "r²SCAN": -0.22, "RPBE": -0.21, "PBEsol": -0.19}, {"member": "bare Mo(110)", "note": "3d5/2 of surface Mo bonded to 10 Mo, and to Br and Hf of the species; its own record has a doubt; its sort is unchecked against measurements", "r²SCAN": -0.26, "RPBE": -0.26, "PBEsol": -0.25}, {"member": "Mo(110), with half a layer of O in threefold hollows (2×1)", "note": "3d5/2 of surface Mo bonded to O and 10 Mo, and to Br of the species; its own record has a doubt; its sort is unchecked against measurements", "r²SCAN": 0.16, "RPBE": 0.12, "PBEsol": 0.13}, {"member": "bare W(110)", "note": "4f7/2 of surface W bonded to 10 W, and to Hf of the species; its sort is unchecked against measurements", "r²SCAN": -0.86, "RPBE": -0.79, "PBEsol": -0.78}, {"member": "bare TiN(100)", "note": "2p3/2 of surface Ti bonded to 5 N, and to Br of the species; its sort is unchecked against measurements", "r²SCAN": 0.03, "RPBE": 0.01, "PBEsol": 0.02}, {"member": "β-Si₃N₄(0001) with 6.0 NH₂ and 6.0 NH per nm²", "note": "1s of surface N bonded to 2 H and Si, and to Hf of the species; its own record has a doubt; its sort is unchecked against measurements", "r²SCAN": 2.38, "HSE06": 2.44, "PBEsol": 2.19}, {"member": "hydroxylated α-Al₂O₃(0001), with 15.3 bridging OH per nm²", "note": "1s of surface O bonded to H and 2 Al, and to Hf of the species; its sort is unchecked against measurements", "r²SCAN": 1.91, "HSE06": 1.94, "PBEsol": 1.77}, {"member": "hydroxylated monoclinic HfO₂(-111), with 2.3 terminal OH and 2.3 bridging OH per nm²", "note": "4f7/2 of surface Hf bonded to 6 O, and to Br of the species; its sort is unchecked against measurements", "r²SCAN": 0.13, "HSE06": 0.14, "PBEsol": 0.12}, {"member": "amorphous SiO₂ with 4.1 OH per nm²", "note": "1s of surface O bonded to H and Si, and to Hf of the species; its sort is unchecked against measurements", "r²SCAN": 0.9, "HSE06": 0.95, "PBEsol": 0.81}, {"member": "α-cristobalite SiO₂(101) with 4.9 single silanols per nm²", "note": "1s of surface O bonded to H and Si, and to Hf of the species; the mean of 1 at 1.04 and 1 at 1.38 in r²SCAN; its sort is unchecked against measurements", "r²SCAN": 1.21, "HSE06": 1.23, "PBEsol": 1.1}, {"member": "amorphous SiO₂ with 4.1 Si–CH₃ per nm²", "note": "1s of surface O bonded to 2 Si, and to Hf of the species; its sort is unchecked against measurements", "r²SCAN": 0.47, "HSE06": 0.52, "PBEsol": 0.45}, {"member": "α-cristobalite SiO₂(101) with 2.4 OSiMe₃ and 2.4 OH per nm²", "note": "1s of surface O bonded to H and Si, and to Hf of the species; its sort is unchecked against measurements", "r²SCAN": 1.54, "HSE06": 1.57, "PBEsol": 1.41}], "agreement": {"margin": 0.1, "all methods": {"on_each_member's_sign": {"agree": 13, "disagree": 0, "too_close_to_tell": 2}, "on_each_pair's_order": {"agree": 96, "disagree": 0, "too_close_to_tell": 9}}, "PBEsol against r²SCAN": {"on_each_member's_sign": {"agree": 13, "disagree": 0, "too_close_to_tell": 2}, "on_each_pair's_order": {"agree": 96, "disagree": 0, "too_close_to_tell": 9}, "mean_difference": -0.0453, "mean_absolute_difference_as_percent_of_the_mean_size": 8.7, "mean_absolute_difference_in_changes_between_members_as_percent_of_their_mean_size": 8.2}, "RPBE against r²SCAN": {"on_each_member's_sign": {"agree": 7, "disagree": 0, "too_close_to_tell": 1}, "on_each_pair's_order": {"agree": 23, "disagree": 0, "too_close_to_tell": 5}, "mean_difference": -0.0025, "mean_absolute_difference_as_percent_of_the_mean_size": 7.8, "mean_absolute_difference_in_changes_between_members_as_percent_of_their_mean_size": 7.8}, "HSE06 against r²SCAN": {"on_each_member's_sign": {"agree": 7, "disagree": 0}, "on_each_pair's_order": {"agree": 21, "disagree": 0}, "mean_difference": 0.0357, "mean_absolute_difference_as_percent_of_the_mean_size": 2.9, "mean_absolute_difference_in_changes_between_members_as_percent_of_their_mean_size": 2.2}}}, {"quantity": "Hf 4f7/2 binding energy from the clean face's vacuum level, in eV", "methods_and_checks": ["Plane-wave PAW DFT in VASP 6.6.1, as the difference of total energies with and without a core hole, corrected on a surface for the hole's periodic images. Each functional takes the same structure, which r²SCAN+rVV10 in our DFT code relaxed, mostly from a learned potential's proposal. Each element's binding energies are tied to one measured line, so the functionals' agreement on their size shows little, and it's their changes between members that test them. The runs have a frozen core, and on our test molecules r²SCAN's 2p shifts of Al, Si, P and S were on average 6 to 7% larger than all-electron PySCF's, by up to 0.6 eV, and some metals' were off by as large a share or more. A small shift whose initial- and final-state parts nearly cancel can be off by a larger one. A member with unlike atoms of an element gives the sort that its note names. Unless the quantity names an element, that atom can be of another element from one member to the next, as the one that binds comes first. Outside metals each face has its own zero, its vacuum level, so a change of binding energy between faces includes that of their potentials, and spectra wouldn't show it as it stands. Members can differ in their site and coverage, and their own records have the known errors."], "members": [{"member": "β-Si₃N₄(0001) with 6.0 NH₂ and 6.0 NH per nm²", "note": "4f7/2 of Hf in HfBr4, bonded to 4 Br, and to N of the surface; its own record has a doubt; its sort is unchecked against measurements. Its energy was slow to settle, probably as electrons drifted into a level that the hole pulls down, so every functional's value may include some or all of that transfer.", "r²SCAN": 21.32, "HSE06": 21.37, "PBEsol": 20.91}, {"member": "hydroxylated α-Al₂O₃(0001), with 15.3 bridging OH per nm²", "note": "4f7/2 of Hf in HfBr4, bonded to 4 Br, and to 3 O of the surface; its sort is unchecked against measurements", "r²SCAN": 21.32, "HSE06": 21.31, "PBEsol": 20.91}, {"member": "hydroxylated monoclinic HfO₂(-111), with 2.3 terminal OH and 2.3 bridging OH per nm²", "note": "4f7/2 of Hf in HfBr4, bonded to 4 Br, and to 2 O of the surface; its sort is unchecked against measurements", "r²SCAN": 22.1, "HSE06": 22.13, "PBEsol": 21.7}, {"member": "amorphous SiO₂ with 4.1 OH per nm²", "note": "4f7/2 of Hf in HfBr4, bonded to 4 Br, and to 2 O of the surface; its sort is unchecked against measurements", "r²SCAN": 22.9, "HSE06": 22.92, "PBEsol": 22.44}, {"member": "α-cristobalite SiO₂(101) with 4.9 single silanols per nm²", "note": "4f7/2 of Hf in HfBr4, bonded to 4 Br, and to 2 O of the surface; its sort is unchecked against measurements", "r²SCAN": 23.12, "HSE06": 23.14, "PBEsol": 22.68}, {"member": "amorphous SiO₂ with 4.1 Si–CH₃ per nm²", "note": "4f7/2 of Hf in HfBr4, bonded to 4 Br, and to 2 O of the surface; its sort is unchecked against measurements", "r²SCAN": 22.06, "HSE06": 22.07, "PBEsol": 21.62}, {"member": "α-cristobalite SiO₂(101) with 2.4 OSiMe₃ and 2.4 OH per nm²", "note": "4f7/2 of Hf in HfBr4, bonded to 4 Br, and to O of the surface; its sort is unchecked against measurements", "r²SCAN": 22.46, "HSE06": 22.48, "PBEsol": 22.01}], "agreement": {"margin": 0.1, "all methods": {"on_each_member's_sign": {"agree": 7, "disagree": 0}, "on_each_pair's_order": {"agree": 19, "disagree": 0, "too_close_to_tell": 2}}, "HSE06 against r²SCAN": {"on_each_member's_sign": {"agree": 7, "disagree": 0}, "on_each_pair's_order": {"agree": 19, "disagree": 0, "too_close_to_tell": 2}, "mean_difference": 0.02, "mean_absolute_difference_as_percent_of_the_mean_size": 0.1, "mean_absolute_difference_in_changes_between_members_as_percent_of_their_mean_size": 2.5}, "PBEsol against r²SCAN": {"on_each_member's_sign": {"agree": 7, "disagree": 0}, "on_each_pair's_order": {"agree": 19, "disagree": 0, "too_close_to_tell": 2}, "mean_difference": -0.43, "mean_absolute_difference_as_percent_of_the_mean_size": 1.9, "mean_absolute_difference_in_changes_between_members_as_percent_of_their_mean_size": 3.2}}}, {"quantity": "Br 3d5/2 binding energy from the clean face's vacuum level, in eV", "methods_and_checks": ["Plane-wave PAW DFT in VASP 6.6.1, as the difference of total energies with and without a core hole, corrected on a surface for the hole's periodic images. Each functional takes the same structure, which r²SCAN+rVV10 in our DFT code relaxed, mostly from a learned potential's proposal. Each element's binding energies are tied to one measured line, so the functionals' agreement on their size shows little, and it's their changes between members that test them. The runs have a frozen core, and on our test molecules r²SCAN's 2p shifts of Al, Si, P and S were on average 6 to 7% larger than all-electron PySCF's, by up to 0.6 eV, and some metals' were off by as large a share or more. A small shift whose initial- and final-state parts nearly cancel can be off by a larger one. A member with unlike atoms of an element gives the sort that its note names. Unless the quantity names an element, that atom can be of another element from one member to the next, as the one that binds comes first. Outside metals each face has its own zero, its vacuum level, so a change of binding energy between faces includes that of their potentials, and spectra wouldn't show it as it stands. Members can differ in their site and coverage, and their own records have the known errors."], "members": [{"member": "β-Si₃N₄(0001) with 6.0 NH₂ and 6.0 NH per nm²", "note": "3d5/2 of Br in HfBr4, bonded to Hf; its own record has a doubt; its sort is unchecked against measurements", "r²SCAN": 73.08, "HSE06": 73.09, "PBEsol": 73.13}, {"member": "hydroxylated α-Al₂O₃(0001), with 15.3 bridging OH per nm²", "note": "3d5/2 of Br in HfBr4, bonded to Hf; its sort is unchecked against measurements", "r²SCAN": 72.39, "HSE06": 72.37, "PBEsol": 72.49}, {"member": "hydroxylated monoclinic HfO₂(-111), with 2.3 terminal OH and 2.3 bridging OH per nm²", "note": "3d5/2 of Br in HfBr4, bonded to Hf, and to Hf of the surface; its sort is unchecked against measurements", "r²SCAN": 73.92, "HSE06": 73.95, "PBEsol": 73.97}, {"member": "amorphous SiO₂ with 4.1 OH per nm²", "note": "3d5/2 of Br in HfBr4, bonded to Hf; its sort is unchecked against measurements", "r²SCAN": 74.45, "HSE06": 74.46, "PBEsol": 74.45}, {"member": "α-cristobalite SiO₂(101) with 4.9 single silanols per nm²", "note": "3d5/2 of Br in HfBr4, bonded to Hf; its sort is unchecked against measurements", "r²SCAN": 74.51, "HSE06": 74.53, "PBEsol": 74.54}, {"member": "amorphous SiO₂ with 4.1 Si–CH₃ per nm²", "note": "3d5/2 of Br in HfBr4, bonded to Hf; its sort is unchecked against measurements", "r²SCAN": 73.43, "HSE06": 73.44, "PBEsol": 73.44}, {"member": "α-cristobalite SiO₂(101) with 2.4 OSiMe₃ and 2.4 OH per nm²", "note": "3d5/2 of Br in HfBr4, bonded to Hf; its sort is unchecked against measurements", "r²SCAN": 74.31, "HSE06": 74.32, "PBEsol": 74.3}], "agreement": {"margin": 0.1, "all methods": {"on_each_member's_sign": {"agree": 7, "disagree": 0}, "on_each_pair's_order": {"agree": 20, "disagree": 0, "too_close_to_tell": 1}}, "HSE06 against r²SCAN": {"on_each_member's_sign": {"agree": 7, "disagree": 0}, "on_each_pair's_order": {"agree": 20, "disagree": 0, "too_close_to_tell": 1}, "mean_difference": 0.01, "mean_absolute_difference_as_percent_of_the_mean_size": 0.0, "mean_absolute_difference_in_changes_between_members_as_percent_of_their_mean_size": 1.7}, "PBEsol against r²SCAN": {"on_each_member's_sign": {"agree": 7, "disagree": 0}, "on_each_pair's_order": {"agree": 20, "disagree": 0, "too_close_to_tell": 1}, "mean_difference": 0.0329, "mean_absolute_difference_as_percent_of_the_mean_size": 0.0, "mean_absolute_difference_in_changes_between_members_as_percent_of_their_mean_size": 4.7}}}]}